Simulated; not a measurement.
{"series": "Ions by the loss of NEtMe from MCl3(NEtMe), in the gas", "what_changes": "the central atom, M", "about": "These values are gathered from the members' own records, and the series may have further members that aren't given here. A pair of members is compared in the methods that have both. The methods disagree on it if two put it in opposite orders, each by more than any stated margin, and it's otherwise too close to tell if one is within that margin. Signs are counted likewise. A percentage is null where the mean size is within the margin. Agreement between methods doesn't show that they're right.", "quantities": [{"quantity": "the threshold at 0 K of dissociative attachment, with the electron on what is lost, in eV", "methods_and_checks": ["A threshold is the least energy that an electron has to bring for the parts at rest, with no barrier or resonance calculated, and a negative one means that the step gives out energy. Single points in PySCF, in a triple-zeta basis with diffuse functions (quadruple zeta for CCSD(T)), on ωB97X-D3(BJ) structures, with a shared spin–orbit shift and, unless the value is vertical, zero-point energy. A member may never have been made. Each ion has the lowest form that any start reached. Other isomers weren't searched for, and may lie lower. Thresholds of attachment aren't checked against measurements."], "members": [{"member": "e⁻ + TiCl3(NEtMe) → TiCl3 + NEtMe⁻", "ωB97M-V": 2.33, "PBE0-D3(BJ)": 2.51, "r²SCAN-D4": 2.68, "B2GP-PLYP-D3(BJ)": 2.84}, {"member": "e⁻ + ZrCl3(NEtMe) → ZrCl3 + NEtMe⁻", "ωB97M-V": 3.27, "PBE0-D3(BJ)": 3.28, "r²SCAN-D4": 3.2, "B2GP-PLYP-D3(BJ)": 3.46}, {"member": "e⁻ + HfCl3(NEtMe) → HfCl3 + NEtMe⁻", "ωB97M-V": 3.65, "PBE0-D3(BJ)": 3.62, "r²SCAN-D4": 3.53, "B2GP-PLYP-D3(BJ)": 3.78}, {"member": "e⁻ + TaCl3(NEtMe) → TaCl3 + NEtMe⁻", "note": "The methods disagree on the spin of TaCl3: the triplet is lower in PBE0-D3(BJ), by up to 0.03 eV. The relaxed TaCl3 is taken as the singlet in every method. In ωB97M-V, TaCl3 is a mixture of spins (⟨S²⟩ is 0.43, against 0.00 for a pure singlet), and no energy is corrected for that.", "ωB97M-V": 3.16, "PBE0-D3(BJ)": 3.33, "r²SCAN-D4": 3.2, "B2GP-PLYP-D3(BJ)": 3.42}, {"member": "e⁻ + MoCl3(NEtMe) → MoCl3 + NEtMe⁻", "ωB97M-V": 2.23, "PBE0-D3(BJ)": 2.34, "r²SCAN-D4": 2.37, "B2GP-PLYP-D3(BJ)": 2.56}, {"member": "e⁻ + SiCl3(NEtMe) → SiCl3 + NEtMe⁻", "ωB97M-V": 3.63, "PBE0-D3(BJ)": 3.43, "r²SCAN-D4": 3.25, "B2GP-PLYP-D3(BJ)": 3.58, "CCSD(T)": 3.62}, {"member": "e⁻ + GeCl3(NEtMe) → GeCl3 + NEtMe⁻", "ωB97M-V": 2.47, "PBE0-D3(BJ)": 2.4, "r²SCAN-D4": 2.22, "B2GP-PLYP-D3(BJ)": 2.57}, {"member": "e⁻ + SnCl3(NEtMe) → SnCl3 + NEtMe⁻", "ωB97M-V": 1.93, "PBE0-D3(BJ)": 1.84, "r²SCAN-D4": 1.68, "B2GP-PLYP-D3(BJ)": 1.98}], "agreement": {"margin": 0.05, "all methods": {"on_each_member's_sign": {"agree": 8, "disagree": 0}, "on_each_pair's_order": {"agree": 22, "disagree": 2, "too_close_to_tell": 4}}, "PBE0-D3(BJ) against ωB97M-V": {"on_each_member's_sign": {"agree": 8, "disagree": 0}, "on_each_pair's_order": {"agree": 25, "disagree": 1, "too_close_to_tell": 2}, "mean_difference": 0.01, "mean_absolute_difference_as_percent_of_the_mean_size": 3.8, "mean_absolute_difference_in_changes_between_members_as_percent_of_their_mean_size": 20.1}, "r²SCAN-D4 against ωB97M-V": {"on_each_member's_sign": {"agree": 8, "disagree": 0}, "on_each_pair's_order": {"agree": 22, "disagree": 2, "too_close_to_tell": 4}, "mean_difference": -0.0675, "mean_absolute_difference_as_percent_of_the_mean_size": 7.1, "mean_absolute_difference_in_changes_between_members_as_percent_of_their_mean_size": 35.4}, "B2GP-PLYP-D3(BJ) against ωB97M-V": {"on_each_member's_sign": {"agree": 8, "disagree": 0}, "on_each_pair's_order": {"agree": 24, "disagree": 1, "too_close_to_tell": 3}, "mean_difference": 0.19, "mean_absolute_difference_as_percent_of_the_mean_size": 7.1, "mean_absolute_difference_in_changes_between_members_as_percent_of_their_mean_size": 26.0}}}, {"quantity": "the threshold at 0 K of dissociative ionisation, in eV", "methods_and_checks": ["A threshold is the least energy that an electron has to bring for the parts at rest, with no barrier or resonance calculated, and a negative one means that the step gives out energy. Single points in PySCF, in a triple-zeta basis with diffuse functions (quadruple zeta for CCSD(T)), on ωB97X-D3(BJ) structures, with a shared spin–orbit shift and, unless the value is vertical, zero-point energy. A member may never have been made. Each ion has the lowest form that any start reached. Other isomers weren't searched for, and may lie lower. The check that follows covers only the members that are marked as within it. On 16 measured thresholds of dissociative ionisation (of halomethanes, three hydrides and three carbonyls), ωB97M-V is off by a mean of 0.25 eV (2.1%), which passes the limit of 3% that was set beforehand, as do its trends."], "members": [{"member": "e⁻ + TiCl3(NEtMe) → TiCl3⁺ + NEtMe + 2 e⁻", "ωB97M-V": 12.07, "PBE0-D3(BJ)": 11.97, "r²SCAN-D4": 11.85, "B2GP-PLYP-D3(BJ)": 12.17}, {"member": "e⁻ + ZrCl3(NEtMe) → ZrCl3⁺ + NEtMe + 2 e⁻", "ωB97M-V": 11.72, "PBE0-D3(BJ)": 11.59, "r²SCAN-D4": 11.47, "B2GP-PLYP-D3(BJ)": 11.85}, {"member": "e⁻ + HfCl3(NEtMe) → HfCl3⁺ + NEtMe + 2 e⁻", "ωB97M-V": 12.0, "PBE0-D3(BJ)": 11.86, "r²SCAN-D4": 11.81, "B2GP-PLYP-D3(BJ)": 12.11}, {"member": "e⁻ + TaCl3(NEtMe) → TaCl3⁺ + NEtMe + 2 e⁻", "ωB97M-V": 11.42, "PBE0-D3(BJ)": 11.34, "r²SCAN-D4": 11.19, "B2GP-PLYP-D3(BJ)": 11.5}, {"member": "e⁻ + MoCl3(NEtMe) → MoCl3⁺ + NEtMe + 2 e⁻", "ωB97M-V": 11.91, "PBE0-D3(BJ)": 11.81, "r²SCAN-D4": 11.65, "B2GP-PLYP-D3(BJ)": 11.98}, {"member": "e⁻ + SiCl3(NEtMe) → SiCl3⁺ + NEtMe + 2 e⁻", "ωB97M-V": 11.95, "PBE0-D3(BJ)": 11.88, "r²SCAN-D4": 11.73, "B2GP-PLYP-D3(BJ)": 11.98, "CCSD(T)": 12.08}, {"member": "e⁻ + GeCl3(NEtMe) → GeCl3⁺ + NEtMe + 2 e⁻", "ωB97M-V": 11.52, "PBE0-D3(BJ)": 11.42, "r²SCAN-D4": 11.32, "B2GP-PLYP-D3(BJ)": 11.6}, {"member": "e⁻ + SnCl3(NEtMe) → SnCl3⁺ + NEtMe + 2 e⁻", "ωB97M-V": 11.16, "PBE0-D3(BJ)": 11.03, "r²SCAN-D4": 10.96, "B2GP-PLYP-D3(BJ)": 11.23}], "agreement": {"margin": 0.05, "all methods": {"on_each_member's_sign": {"agree": 8, "disagree": 0}, "on_each_pair's_order": {"agree": 24, "disagree": 0, "too_close_to_tell": 4}}, "PBE0-D3(BJ) against ωB97M-V": {"on_each_member's_sign": {"agree": 8, "disagree": 0}, "on_each_pair's_order": {"agree": 25, "disagree": 0, "too_close_to_tell": 3}, "mean_difference": -0.106, "mean_absolute_difference_as_percent_of_the_mean_size": 0.9, "mean_absolute_difference_in_changes_between_members_as_percent_of_their_mean_size": 7.7}, "r²SCAN-D4 against ωB97M-V": {"on_each_member's_sign": {"agree": 8, "disagree": 0}, "on_each_pair's_order": {"agree": 25, "disagree": 0, "too_close_to_tell": 3}, "mean_difference": -0.221, "mean_absolute_difference_as_percent_of_the_mean_size": 1.9, "mean_absolute_difference_in_changes_between_members_as_percent_of_their_mean_size": 7.7}, "B2GP-PLYP-D3(BJ) against ωB97M-V": {"on_each_member's_sign": {"agree": 8, "disagree": 0}, "on_each_pair's_order": {"agree": 26, "disagree": 0, "too_close_to_tell": 2}, "mean_difference": 0.0837, "mean_absolute_difference_as_percent_of_the_mean_size": 0.7, "mean_absolute_difference_in_changes_between_members_as_percent_of_their_mean_size": 9.2}}}, {"quantity": "the threshold at 0 K of dissociative attachment, with the electron on what remains, in eV", "methods_and_checks": ["A threshold is the least energy that an electron has to bring for the parts at rest, with no barrier or resonance calculated, and a negative one means that the step gives out energy. Single points in PySCF, in a triple-zeta basis with diffuse functions (quadruple zeta for CCSD(T)), on ωB97X-D3(BJ) structures, with a shared spin–orbit shift and, unless the value is vertical, zero-point energy. A member may never have been made. Each ion has the lowest form that any start reached. Other isomers weren't searched for, and may lie lower. Thresholds of attachment aren't checked against measurements."], "members": [{"member": "e⁻ + TiCl3(NEtMe) → TiCl3⁻ + NEtMe", "ωB97M-V": 0.72, "PBE0-D3(BJ)": 0.96, "r²SCAN-D4": 1.34, "B2GP-PLYP-D3(BJ)": 1.41}, {"member": "e⁻ + ZrCl3(NEtMe) → ZrCl3⁻ + NEtMe", "note": "The methods disagree on the spin of ZrCl3⁻: the triplet is lower in PBE0-D3(BJ), by up to 0.02 eV. The relaxed ZrCl3⁻ is taken as the singlet in every method. In the reference determinant of B2GP-PLYP-D3(BJ), ZrCl3⁻ is a mixture of spins (⟨S²⟩ is 0.62, against 0.00 for a pure singlet), which makes B2GP-PLYP-D3(BJ) less sure.", "ωB97M-V": 2.41, "PBE0-D3(BJ)": 2.49, "r²SCAN-D4": 2.42, "B2GP-PLYP-D3(BJ)": 2.73}, {"member": "e⁻ + HfCl3(NEtMe) → HfCl3⁻ + NEtMe", "ωB97M-V": 2.88, "PBE0-D3(BJ)": 2.91, "r²SCAN-D4": 2.93, "B2GP-PLYP-D3(BJ)": 3.02}, {"member": "e⁻ + TaCl3(NEtMe) → TaCl3⁻ + NEtMe", "note": "The doublet of TaCl3⁻ lies too close to its quartet to be sure of its spin.", "ωB97M-V": 2.46, "PBE0-D3(BJ)": 2.41, "r²SCAN-D4": 2.42, "B2GP-PLYP-D3(BJ)": 2.75}, {"member": "e⁻ + MoCl3(NEtMe) → MoCl3⁻ + NEtMe", "ωB97M-V": 0.28, "PBE0-D3(BJ)": 0.44, "r²SCAN-D4": 0.57, "B2GP-PLYP-D3(BJ)": 0.73}, {"member": "e⁻ + SiCl3(NEtMe) → SiCl3⁻ + NEtMe", "ωB97M-V": 1.17, "PBE0-D3(BJ)": 1.13, "r²SCAN-D4": 1.07, "B2GP-PLYP-D3(BJ)": 1.3, "CCSD(T)": 1.33}, {"member": "e⁻ + GeCl3(NEtMe) → GeCl3⁻ + NEtMe", "ωB97M-V": -0.84, "PBE0-D3(BJ)": -0.85, "r²SCAN-D4": -0.99, "B2GP-PLYP-D3(BJ)": -0.66}, {"member": "e⁻ + SnCl3(NEtMe) → SnCl3⁻ + NEtMe", "ωB97M-V": -1.6, "PBE0-D3(BJ)": -1.65, "r²SCAN-D4": -1.79, "B2GP-PLYP-D3(BJ)": -1.58}], "agreement": {"margin": 0.05, "all methods": {"on_each_member's_sign": {"agree": 8, "disagree": 0}, "on_each_pair's_order": {"agree": 26, "disagree": 1, "too_close_to_tell": 1}}, "PBE0-D3(BJ) against ωB97M-V": {"on_each_member's_sign": {"agree": 8, "disagree": 0}, "on_each_pair's_order": {"agree": 27, "disagree": 0, "too_close_to_tell": 1}, "mean_difference": 0.045, "mean_absolute_difference_as_percent_of_the_mean_size": 5.3, "mean_absolute_difference_in_changes_between_members_as_percent_of_their_mean_size": 6.4}, "r²SCAN-D4 against ωB97M-V": {"on_each_member's_sign": {"agree": 8, "disagree": 0}, "on_each_pair's_order": {"agree": 26, "disagree": 1, "too_close_to_tell": 1}, "mean_difference": 0.0613, "mean_absolute_difference_as_percent_of_the_mean_size": 11.7, "mean_absolute_difference_in_changes_between_members_as_percent_of_their_mean_size": 15.3}, "B2GP-PLYP-D3(BJ) against ωB97M-V": {"on_each_member's_sign": {"agree": 8, "disagree": 0}, "on_each_pair's_order": {"agree": 26, "disagree": 1, "too_close_to_tell": 1}, "mean_difference": 0.277, "mean_absolute_difference_as_percent_of_the_mean_size": 18.0, "mean_absolute_difference_in_changes_between_members_as_percent_of_their_mean_size": 12.7}}}]}